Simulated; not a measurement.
{"formula": "MnFeAl2", "space_group": "I4/mmm", "property": "surface energy and work function", "of": {"face": "(1 1 2)", "termination": "MnFeAl2, with MnFeAl2 at 2.18 Å beneath it as cut"}, "method": {"name": "r²SCAN on a slab", "program": "dft", "known_error": "In our r²SCAN tests on four faces of Fe and Ni, work functions were 0.25 to 1.0 eV too low, and Fe's mean surface energy matched measurement; other magnets' are untested."}, "notes": ["The slab was started in the crystal's magnetic order, and no other was tried at the face.", "The surface stress is rough: in our test on one face of a metal, it went from 0.8 to 1.9 N/m with the mesh and the thickness.", "The moments are sizes, for each element's outermost atoms, however deep those lie. Each is within a sphere whose radius is about 0.4 of its atom's shortest bond, so a change in that bond at the face changes the value by that alone.", "The cut breaks 16.3 Fe–Al (2.65 Å), 16.3 Mn–Al (2.65 Å), 8.1 Al–Al (2.69 Å) and 8.1 Mn–Fe (2.69 Å) bonds per nm², for the two new faces together.", "The slab is bare and stoichiometric. A learned potential (PET-OMat) chose its cut and starting positions, from which r²SCAN relaxed it. A reconstruction may have been missed, and no other thickness was tried.", "The remaining notes are on the crystal's structure and ground state.", "r²SCAN can give a metal moments that are too large, or that the real one lacks, and can choose the wrong order."], "structure": {"cell": {"a": 3.808, "c": 7.377}, "sites": [["Mn", "2a", 0, 0, 0], ["Fe", "2b", 0, 0, 0.5], ["Al", "4d", 0, 0.5, 0.25]], "relaxed_in": "r²SCAN", "starting_structure": "a calculated one from the Alexandria database", "slab": {"atoms": 40, "thickness_A": 10.9, "surface_cell": {"a": 5.39, "b": 9.13, "gamma": 90.0}}}, "values": {"surface_energy_J_per_m2": 1.64, "work_function_eV": 4.62, "tensile_surface_stress_averaged_over_directions_N_per_m": 1.3, "outer_atoms_move_out_from_slab_middle_A": {"Fe": -0.16, "Mn": 0.04, "Al": 0.13}, "moment_within_spheres_of_topmost_atoms_μB": {"Fe": 2.68, "Mn": 3.73}, "their_moment_within_spheres_in_the_crystal_μB": {"Fe": 2.45, "Mn": 3.24}}, "ground_state": {"method": "r²SCAN", "program": "dft", "energy_above_hull_meV_per_atom": 0, "magnetic_order": "antiferromagnetic"}, "run_times": {"this_property": ["The learned potential PET-OMat, first guess at the structure, which DFT may not use (8 atoms): 13 s on 4 vCPUs (AMD EPYC).", "The learned potential PET-OMat, screening and relaxations of candidate slabs, 3 runs (at most 96 atoms): from 35 s (1 face) to 1.9 min (13 faces) on 16 vCPUs, summing to 3.1 min.", "r²SCAN relaxation in a fixed cell, 5 runs (spin-polarised, cell with vacuum): from 28 s (16 atoms, 100 k-points, 5 steps) to 2.4 min (32 atoms, 49 k-points, 8 steps) on 16 vCPUs, summing to 6.5 min.", "r²SCAN single point, 9 runs (spin-polarised): from 9 s (8 atoms, 2,025 k-points) to 1.9 min (32 atoms, 105 k-points, cell with vacuum) on 16 vCPUs, summing to 7.3 min.", "Together these used 4.5 vCPU-hours.", "These runs were for 5 cuts of its faces together."]}}